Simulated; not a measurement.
{"formula": "C4H5CoN9", "space_group": "P2_1/c", "property": "orbital make-up of the electronic states", "method": {"name": "r²SCAN+rVV10, with Löwdin's projections of the states", "program": "our DFT code", "known_error": "In our tests on 61 crystals, our DFT code and VASP agreed within 0.05 eV on a centre and 1 point on a share nine times in ten, but another choice of orbitals often changes a share by 10 to 60% of itself, and typically moves a centre by 0.1 eV, or by 0.3 for an early metal's d and 0.7 for a metal's p."}, "notes": ["Our DFT code projects the states on free atoms' orbitals, made orthogonal by Löwdin's method, and our own script averages over energy, so counts and shares are approximate.", "A shell's centre is the mean energy of the middle 80% of its filled states, over all its element's atoms, and its marks are the means around their 10% and 90% points. Its count includes its share of the bonds, so a formally empty shell has one too.", "What a shell has below the lowest energy that is counted, as in the 2s bands of N, O and F, is left out, so its count can be short.", "Energies are from the valence-band top, and states are counted down to −12 eV. A shell may have gaps between its marks, so its centre is a mean and needn't be a level. Weight in a distant band can pull a mark far out, and the centre too.", "The shares of the highest filled and the lowest empty state are means over any states that are degenerate with them. Those within 0.3 eV can differ, since a flatter band nearby can outweigh that state.", "The rest of the states lies in shells that aren't named, such as most elements' outer s, or in no orbital, as between the atoms. Most metals' empty p shells aren't projected on, so their neighbours' counts and shares take in part of that weight.", "The remaining notes are on the crystal's structure and ground state.", "r²SCAN makes azides too stable beside N₂. So an azide can seem stable though the real one would release energy by giving off N₂.", "Without a U, the gap in r²SCAN+rVV10 of a compound with moments on an open d shell can be several times too narrow.", "r²SCAN+rVV10 can choose the wrong magnetic order, or give one to a crystal that really has none."], "caution": "The crystal's structure or ground state is in some doubt; see the notes after the results.", "structure": {"cell": {"a": 7.238, "b": 14.03, "c": 9.949, "beta": 129.41}, "sites": [["Co", "4e", 0.1478, 0.0742, 0.4809], ["C", "4e", 0.0335, 0.7406, 0.4672], ["C", "4e", 0.0368, 0.6679, 0.3693], ["C", "4e", 0.2442, 0.247, 0.8778], ["C", "4e", 0.2485, 0.1779, 0.7825], ["N", "4e", 0.1028, 0.1758, 0.3051], ["N", "4e", 0.1083, 0.1846, 0.6079], ["N", "4e", 0.1778, 0.5913, 0.4496], ["N", "4e", 0.2035, 0.5313, 0.1617], ["N", "4e", 0.199, 0.5388, 0.8665], ["N", "4e", 0.3416, 0.5667, 0.8567], ["N", "4e", 0.3722, 0.5825, 0.2184], ["N", "4e", 0.4618, 0.1282, 0.2265], ["N", "4e", 0.478, 0.5991, 0.8409], ["H", "4e", 0.1472, 0.734, 0.6075], ["H", "4e", 0.1595, 0.5358, 0.3773], ["H", "4e", 0.2783, 0.5846, 0.5805], ["H", "4e", 0.3566, 0.2412, 1.0178], ["H", "4e", 0.3623, 0.1162, 0.8435]], "relaxed_in": "r²SCAN+rVV10", "starting_structure": "a measured one from the Crystallography Open Database"}, "values": {"filled_shells": {"Co 3d": {"electrons_per_atom": 7.3, "centre_eV": -1.91, "lower_mark_eV": -5.0, "upper_mark_eV": -0.1}, "C 2p": {"electrons_per_atom": 2.3, "centre_eV": -5.96, "lower_mark_eV": -9.4, "upper_mark_eV": -1.6}, "N 2p": {"electrons_per_atom": 3.3, "centre_eV": -5.33, "lower_mark_eV": -8.7, "upper_mark_eV": -1.1}, "H 1s": {"electrons_per_atom": 0.5, "centre_eV": -7.28, "lower_mark_eV": -9.6, "upper_mark_eV": -4.6}}, "shares_within_0.3_eV_of_the_valence_band_top_percent": {"Co 3d": 66, "N 2p": 29, "C 2p": 2, "the rest": 2}, "shares_within_0.3_eV_of_the_conduction_band_bottom_percent": {"Co 3d": 83, "N 2p": 12, "C 2p": 3, "the rest": 2}, "shares_of_the_highest_filled_state_percent": {"Co 3d": 69, "N 2p": 25, "C 2p": 3, "the rest": 2}, "shares_of_the_lowest_empty_state_percent": {"Co 3d": 80, "N 2p": 14, "C 2p": 4, "the rest": 2}}, "ground_state": {"method": "r²SCAN+rVV10", "program": "our DFT code", "energy_above_hull_meV_per_atom": 290, "magnetic_order": "antiferromagnetic"}, "notes_on_the_results": {"notes": ["The remaining notes are on the crystal's structure and ground state.", "Its volume ends 5% smaller than in the measured structure from which it began."]}, "run_times": {"this_property": ["Our DFT code, r²SCAN+rVV10 single point with density of states (152 atoms, 3×3×3 k-mesh, 120-point k-mesh for the density of states, spin-polarised): 33 min on 16 vCPUs (AMD EPYC)."]}}